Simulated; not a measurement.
{"formula": "Rb2(O2)Br2", "space_group": "P-3m1", "property": "orbital make-up of the electronic states", "method": {"name": "r²SCAN+rVV10, with Löwdin's projections of the states", "program": "our DFT code", "known_error": "In our tests on 61 crystals, our DFT code and VASP agreed within 0.05 eV on a centre and 1 point on a share nine times in ten, but another choice of orbitals often changes a share by 10 to 60% of itself, and typically moves a centre by 0.1 eV, or by 0.3 for an early metal's d and 0.7 for a metal's p."}, "notes": ["Our DFT code projects the states on free atoms' orbitals, made orthogonal by Löwdin's method, and our own script averages over energy, so counts and shares are approximate.", "A shell's centre is the mean energy of the middle 80% of its filled states, over all its element's atoms, and its marks are the means around their 10% and 90% points. Its count includes its share of the bonds, so a formally empty shell has one too.", "What a shell has below the lowest energy that is counted, as in the 2s bands of N, O and F, is left out, so its count can be short.", "Energies are from the valence-band top, and states are counted down to −12 eV, or −17 for Rb 4p. A shell may have gaps between its marks, so its centre is a mean and needn't be a level. Weight in a distant band can pull a mark far out, and the centre too.", "The shares of the highest filled and the lowest empty state are means over any states that are degenerate with them. Those within 0.3 eV can differ, since a flatter band nearby can outweigh that state.", "The rest of the states lies in shells that aren't named, such as most elements' outer s, or in no orbital, as between the atoms. Most metals' empty p shells aren't projected on, so their neighbours' counts and shares take in part of that weight.", "These states are calculated without spin–orbit coupling, which would split Br 4p and Rb 4p.", "The remaining notes are on the crystal's structure and ground state.", "Where the moments lie on non-metals, the gap in r²SCAN+rVV10 can be far narrower than a hybrid functional's.", "r²SCAN+rVV10 can choose the wrong magnetic order, or give one to a crystal that really has none."], "caution": "The crystal's structure or ground state is in some doubt; see the notes after the results.", "values": {"filled_shells": {"Rb 4p": {"electrons_per_atom": 6.0, "centre_eV": -8.88, "lower_mark_eV": -9.0, "upper_mark_eV": -8.8}, "Br 4p": {"electrons_per_atom": 5.8, "centre_eV": -0.34, "lower_mark_eV": -0.6, "upper_mark_eV": -0.2}, "O 2p": {"electrons_per_atom": 3.8, "centre_eV": -5.6, "lower_mark_eV": -8.0, "upper_mark_eV": -1.3}}, "shares_within_0.3_eV_of_the_valence_band_top_percent": {"Br 4p": 96, "O 2p": 3, "the rest": 2}, "shares_within_0.3_eV_of_the_conduction_band_bottom_percent": {"O 2p": 96, "Br 4p": 2, "the rest": 2}, "shares_of_the_highest_filled_state_percent": {"Br 4p": 99, "the rest": 1}, "shares_of_the_lowest_empty_state_percent": {"O 2p": 96, "Br 4p": 1, "the rest": 3}, "other_spins_edge_below_the_valence_band_top_eV": 0.01, "other_spins_edge_above_the_conduction_band_bottom_eV": 3.06, "top_and_bottom_have_opposite_spins": false}, "structure": {"cell": {"a": 5.843, "c": 6.802}, "sites": [["Rb", "2d", "1/3", "2/3", 0.2494], ["Br", "2d", "1/3", "2/3", 0.7484], ["O", "2c", 0, 0, 0.089]], "relaxed_in": "r²SCAN+rVV10", "starting_structure": "a calculated one from the Alexandria database"}, "ground_state": {"method": "r²SCAN+rVV10", "program": "our DFT code", "energy_above_hull_meV_per_atom": 44, "magnetic_order": "ferromagnetic", "kind_of_order_is_decided_in_this_method": false}, "notes_on_the_results": {"notes": ["The highest energy at which Rb 4p holds most of the states is −8.75 eV, and the next band begins 0.70 eV above that.", "The remaining notes are on the crystal's structure and ground state.", "The crystal's relaxation began in space group C2/m with 6 atoms in the primitive cell, and ended within 0.03 Å of the higher symmetry of space group P-3m1.", "The magnetic order is undecided, since the lowest states are too close to rank with confidence."]}, "run_times": {"this_property": ["Our DFT code, r²SCAN+rVV10 single point with density of states (6 atoms, 100 k-points, 968-point k-mesh for the density of states, spin-polarised): 55 s on 16 vCPUs (Intel Xeon)."]}}